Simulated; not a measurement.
{"formula": "CuInSe2", "space_group": "P3m1", "property": "electric field gradients and quadrupole couplings", "method": {"name": "r²SCAN+rVV10", "program": "dft", "known_error": "In our tests on 74 crystals, 83 quadrupole couplings of various elements lay typically 10% from the measured ones, and within 25% four times in five, though small ones can be far off."}, "notes": ["The gradients are for atoms at rest. Vzz is the tensor's principal value of largest size. A coupling is the size of eQVzz/h, for the isotope's tabulated quadrupole moment Q (Stone, IAEA, INDC(NDS)-0833, 2021). A site's number counts its element's sites in the structure's order.", "Spin–orbit coupling is left out, which can move the gradients at and beside In. In our tests it moved some heavy elements' by next to nothing, and Bi's in Bi₂Se₃ by over half.", "The remaining notes are on the crystal's structure and ground state.", "r²SCAN+rVV10 puts Cu's and Ag's filled d levels too high, so such a compound's gap is typically 0.6 to 1.1 eV too narrow, and can close."], "caution": "Some of these results are doubtful; see the notes after them.", "structure": {"cell": {"a": 4.074, "c": 6.74}, "sites": [["Cu", "1a", 0, 0, 0], ["In", "1b", "1/3", "2/3", 0.4433], ["Se", "1a", 0, 0, 0.6289], ["Se", "1b", "1/3", "2/3", 0.0683]], "relaxed_in": "r²SCAN+rVV10", "starting_structure": "a calculated one from the Alexandria database"}, "values": {"sites": {"Cu": {"Vzz_1e21_V_per_m2": 6.65, "asymmetry": 0.0, "Vzz_axis": "along c (towards a neighbouring Se)", "isotope": "63Cu", "quadrupole_coupling_size_MHz": 35.4, "highest_NQR_line_MHz": 17.7}, "In": {"Vzz_1e21_V_per_m2": -10.9, "asymmetry": 0.0, "isotope": "115In", "quadrupole_coupling_size_MHz": 204, "highest_NQR_line_MHz": 34.0}, "Se1": {"Vzz_1e21_V_per_m2": -3.94, "asymmetry": 0.0}, "Se2": {"Vzz_1e21_V_per_m2": 23.9, "asymmetry": 0.0}}}, "ground_state": {"method": "r²SCAN+rVV10", "program": "dft", "energy_above_hull_meV_per_atom": 67, "magnetic_order": "none"}, "notes_on_the_results": {"notes": ["By Löwdin's projections, Cu's d orbitals hold 9.81 electrons, and dxy + dx²−y² − (dxz + dyz)/2 − dz² is +0.03, with z along the axis of Vzz. These counts move charge from anions to cations, so they compare only between sites with like neighbours, and to about 0.03 electron. A positive imbalance makes Vzz more positive, but uneven p orbitals, which aren't counted, often outweigh it.", "At In, Se1 and Se2, a coarser mesh of k-points may change the gradient by up to a quarter, or by 0.04 × 10²¹ V/m² where it is small.", "The remaining notes are on the crystal's structure and ground state.", "The crystal lies 67 meV per atom above another structure of this formula, a measured one (COD 1563481) in space group I-42d."]}, "run_times": {"this_property": ["r²SCAN+rVV10 single point with electric field gradients, 2 runs (4 atoms): 20 s (4,356 k-points) and 36 s (12,150 k-points) on 16 vCPUs (AMD EPYC).", "r²SCAN+rVV10 single point (4 atoms, 2,560 k-points): 57 s on 4 vCPUs (AMD EPYC).", "Together these used 19 vCPU-minutes."]}}